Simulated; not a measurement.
{"formula": "SrCoO3", "space_group": "C2/c", "property": "a calculation that gave no result", "of": {"calculation": "magnetocrystalline anisotropy", "settings": {"functional": "r2SCAN", "self-consistent": false}}, "method": {"name": "magnetocrystalline anisotropy, for the crystal as relaxed in r²SCAN+U (U = 2.3 eV on Co)", "program": "dft"}, "notes": ["The remaining notes are on the crystal's structure and ground state.", "In our tests on oxides, the gap in r²SCAN with a U missed measured ones by 0.5 eV on average, and was about as often too wide as too narrow.", "r²SCAN+U can choose the wrong magnetic order, or give one to a crystal that really has none."], "structure": {"cell": {"a": 5.441, "b": 9.309, "c": 4.824, "beta": 98.29}, "sites": [["Sr", "4e", 0, 0.3333, 0.25], ["Co", "4a", 0, 0, 0], ["O", "4e", 0, 0.8463, 0.25], ["O", "8f", 0.2304, 0.0764, 0.3001]], "relaxed_in": "r²SCAN+U (U = 2.3 eV on Co)", "starting_structure": "a calculated one from the Alexandria database"}, "ground_state": {"method": "r²SCAN+U", "program": "dft", "energy_above_hull_meV_per_atom": 7, "magnetic_order": "antiferromagnetic"}, "notes_on_the_results": {"notes": ["The anisotropy is not settled, since the spins' response to spin–orbit coupling comes out unstable. An unstable response may be the method's fault, or the calculated collinear order may be no minimum."]}, "run_times": {"this_calculation": ["r²SCAN single point with force-theorem magnetic anisotropy, stopped by an error, 3 runs (20 atoms, 40 k-points, spin-polarised): 32 to 39 s each on 16 vCPUs (AMD EPYC), summing to 1.8 min."]}}